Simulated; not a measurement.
{"material": "amorphous Fe₇₁B₁₈Zr₁₁", "nominal_atomic_percent": {"B": 18.0, "Fe": 71.0, "Zr": 11.0}, "how_its_cells_were_made": "The learned potential PET-OMat-S 1.0 cooled 4 melts of about 100 atoms (starting temperature 3000 to 3400 K) at 83 to 93 K/ps, with its pressure corrected to DFT's, to 45% of their starting temperature, and then to 300 K in a few ps. VASP, in r²SCAN at one k-point, with collinear spin from a ferromagnetic start, then relaxed each glass's atoms and volume at 0 K. So fast a quench leaves more disorder than a real glass has, and the composition may really crystallise or unmix.", "cell": "Number 4 of 4. One cell's values scatter about the glass's.", "atoms_in_the_cell": {"B": 18, "Fe": 71, "Zr": 11}, "structure": {"method": "A learned potential's quench, relaxed in r²SCAN by VASP.", "cubic_cell_side_angstrom": 10.565, "positions_angstrom": {"B": [[4.54, 3.75, 2.59], [1.81, 1.95, 10.39], [7.69, 6.53, 1.95], [7.12, 6.54, 9.18], [4.35, 0.57, 1.34], [6.61, 9.69, 7.72], [8.89, 2.39, 7.86], [3.48, 5.18, 9.38], [0.42, 9.15, 1.1], [3.9, 8.81, 9.19], [5.67, 1.7, 4.89], [9.98, 1.07, 8.49], [0.68, 6.37, 5.71], [6.26, 3.44, 9.92], [0.58, 10.4, 4.89], [9.2, 10.23, 9.26], [6.42, 8.84, 3.89], [3.74, 7.84, 1.39]], "Fe": [[8.24, 8.47, 8.29], [10.43, 8.49, 9.65], [8.74, 4.59, 2.01], [3.78, 3.17, 4.91], [4.12, 9.52, 2.56], [1.85, 8.05, 2.37], [10.02, 4.62, 10.42], [9.27, 7.28, 6.35], [9.72, 0.59, 1.8], [2.05, 9.1, 8.42], [7.24, 5.2, 0.2], [5.51, 5.19, 8.72], [3.46, 5.84, 2.0], [4.36, 1.58, 3.23], [2.7, 7.19, 6.01], [5.95, 5.31, 2.25], [3.88, 1.21, 6.24], [6.66, 2.12, 8.33], [4.74, 6.83, 10.43], [10.39, 9.68, 7.47], [5.13, 10.22, 4.67], [5.74, 8.02, 8.55], [6.31, 2.99, 1.49], [7.22, 7.82, 0.24], [7.02, 10.19, 9.68], [3.21, 0.42, 10.17], [2.4, 9.02, 0.25], [4.66, 4.34, 0.39], [5.06, 6.61, 6.49], [8.25, 4.22, 4.5], [8.24, 0.43, 7.6], [2.48, 9.35, 4.33], [1.57, 4.84, 8.37], [8.08, 2.11, 5.55], [0.43, 0.31, 10.24], [7.97, 4.24, 8.7], [1.88, 4.73, 5.52], [6.22, 3.29, 3.8], [2.49, 3.72, 2.85], [3.64, 4.8, 7.02], [5.05, 9.34, 0.29], [5.75, 7.69, 2.16], [10.41, 9.26, 3.14], [0.3, 2.72, 1.22], [5.58, 1.4, 10.42], [9.56, 6.92, 0.96], [1.84, 2.82, 6.79], [4.83, 0.05, 8.51], [0.8, 5.27, 1.93], [9.9, 1.12, 4.01], [0.73, 7.08, 7.68], [2.04, 4.07, 0.14], [9.29, 6.41, 9.06], [0.58, 8.39, 5.39], [8.13, 8.46, 2.66], [4.44, 7.8, 4.31], [7.36, 6.24, 7.21], [4.11, 9.1, 6.79], [4.25, 5.37, 4.35], [1.67, 0.98, 8.33], [0.35, 2.86, 9.02], [8.86, 9.47, 0.57], [1.92, 6.3, 3.88], [1.89, 1.57, 4.71], [3.48, 2.43, 1.1], [6.13, 0.69, 6.56], [10.39, 1.46, 6.44], [6.44, 8.5, 6.08], [2.0, 10.36, 6.39], [8.34, 2.39, 2.76], [3.41, 6.96, 8.3]], "Zr": [[1.84, 0.57, 2.18], [9.82, 6.65, 3.69], [3.78, 2.76, 8.81], [6.93, 6.43, 4.47], [9.8, 4.54, 6.79], [8.47, 2.04, 10.41], [1.67, 6.66, 10.42], [6.08, 3.82, 6.38], [8.53, 9.79, 5.16], [0.11, 3.54, 3.95], [6.77, 0.17, 2.17]]}}, "density": {"method": "The volume that VASP's r²SCAN gave after the learned potential's quench.", "known_error": "Against 31 measured amorphous metals it was 3% high on average, and its root-mean-square error in a change was 9%.", "g_per_cm3": 7.27}}